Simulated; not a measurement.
{"formula": "CsP4N7", "space_group": "Pnma", "property": "electronic permittivity and Born charges", "method": {"name": "HSE06 perturbation theory, with the ions held, on the structure from r²SCAN", "program": "dft", "known_error": "In our tests of HSE06 on 19 crystals without moments, the electronic permittivity was typically 2% from the measured one, and at worst 35% too low."}, "notes": ["The indices and the reflectance, at normal incidence, hold well below the gap and above the vibrations, and the polarisability is by Clausius and Mossotti's relation. A single permittivity is a mean over directions, and the single index and the reflectance follow from the mean electronic permittivity. The principal indices are listed lowest first, and the birefringence is their spread.", "Tensors have x along a and y in the plane of a and b, and a Born tensor is that of the atom at its site's listed position, with a row for each direction of the field. An element's sites are numbered in the structure's order.", "The structure's stability wasn't tested in HSE06.", "The remaining notes are on the crystal's structure and ground state.", "The gap in r²SCAN is typically 20 to 30% too narrow, by our tests."], "caution": "Some of these results are doubtful; see the notes after them.", "values": {"electronic_permittivity": 3.98, "refractive_index": 1.99, "principal_refractive_indices": [1.978, 2.0, 2.006], "birefringence": 0.028, "reflectance_below_the_gap": 0.11, "electronic_polarisability_Å3_per_formula_unit": 17.5, "electronic_permittivity_tensor": [[4.0, 0, 0], [0, 4.02, 0], [0, 0, 3.91]], "born_charges_e": [{"site": "Cs", "mean": 1.44, "tensor": [[1.48, 0, -0.07], [0, 1.44, 0], [-0.08, 0, 1.39]]}, {"site": "P1", "mean": 4.35, "tensor": [[4.17, -0.17, -0.48], [0.49, 5.06, 0.65], [0.1, -0.09, 3.82]]}, {"site": "P2", "mean": 3.97, "tensor": [[4.27, 0.55, 0.26], [0.21, 3.55, 0.13], [-0.1, 0.31, 4.1]]}, {"site": "N1", "mean": -2.71, "tensor": [[-1.64, 0, 0.09], [0, -4.95, 0], [0.14, 0, -1.54]]}, {"site": "N2", "mean": -2.62, "tensor": [[-3.57, 1.32, 0.26], [1.1, -2.55, 0.07], [0.25, 0.01, -1.76]]}, {"site": "N3", "mean": -2.52, "tensor": [[-1.88, 0.39, 0.5], [0.22, -2.47, -1.02], [0.42, -0.99, -3.21]]}, {"site": "N4", "mean": -2.54, "tensor": [[-2.92, 0.59, 0.49], [0.46, -1.84, 0.37], [0.09, 0.59, -2.87]]}]}, "structure": {"cell": {"a": 10.002, "b": 12.46, "c": 4.727}, "sites": [["Cs", "4c", 0.1441, 0.25, 0.222], ["P", "8d", 0.0886, 0.6292, 0.2169], ["P", "8d", 0.1573, 0.5005, 0.7252], ["N", "4c", 0.379, 0.25, 0.7951], ["N", "8d", 0.0577, 0.0959, 0.6805], ["N", "8d", 0.1169, 0.6049, 0.8908], ["N", "8d", 0.2019, 0.5456, 0.3914]], "relaxed_in": "r²SCAN", "starting_structure": "a calculated one from the Materials Project"}, "ground_state": {"method": "r²SCAN", "program": "dft", "energy_above_hull_meV_per_atom": 0, "magnetic_order": "none"}, "notes_on_the_results": {"notes": ["Those differ slightly, which adds to the error of any difference between the runs, and can by itself fail a check.", "The field's k-mesh was a little too coarse. So HSE06's response is corrected by two thirds of the change that r²SCAN shows from that mesh to a converged one, since HSE06's electronic permittivity changed by about that share in our tests. Uncorrected, the mean electronic permittivity is 3.96.", "The remaining notes are on the crystal's structure and ground state.", "Learned potentials relaxed some other structures of this formula and put them higher, and DFT didn't calculate them, so one may still be lower."]}, "run_times": {"this_property": ["HSE06 single point (48 atoms, 6 k-points): 15 s on 16 vCPUs (AMD EPYC).", "HSE06 DFPT permittivity and Born charges with their ground state (48 atoms, 6 k-points): 10 min on 32 vCPUs (Intel Xeon).", "r²SCAN DFPT permittivity and Born charges with their ground state (48 atoms, 6 k-points): 2.1 min on 16 vCPUs (Intel Xeon).", "r²SCAN DFPT permittivity and Born charges with their ground state (48 atoms, 16 k-points, further k-points of its own for the field's response): 36 s on 16 vCPUs (AMD EPYC).", "Together these used 6.2 vCPU-hours."]}}